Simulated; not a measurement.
{"material": "amorphous Hf₉₂La₈ oxide", "family": "amorphous high-κ oxides", "design": {"base": "Hf", "second": "La", "second_percent": 8, "third": null, "third_percent": 0, "fourth": null, "fourth_percent": 0, "nitrogen": 0}, "nominal_atomic_percent": {"Hf": 31.08, "La": 2.7, "O": 66.22}, "method": "One cell of this glass, which learned potentials quenched from the melt and DFT then relaxed. One cell's values scatter about the glass's. Springs kept the hot anions from pairing. So fast a quench leaves more disorder than a real glass has, and the composition may really crystallise or unmix. VASP then calculated the cells in r²SCAN+rVV10 at one k-point, without spin. A cell counts as relaxed if no force is over 0.15 eV/Å. A learned potential proposes how the ions follow a strain or a field, and directions in which it slides are pinned. That can leave one cell's modulus a fifth too high. The moduli are Voigt's averages, an upper bound. Neighbours are counted within 1.32 times the cation's usual distance to its three nearest anions, and their means are over the cations. The mean bond length averages each kind of bond's median. The formation energy is from the elements' crystals and molecules, whose runs had their own cutoff and k-meshes, with no correction. The electrons' responses are plain r²SCAN's. The spectrum is of independent electrons on a finer mesh, with the empty bands raised by HSE06's shift. Tauc's line is fitted where α is 30,000 to 200,000 per cm, and no gap is given where it ends well below the cells' lowest transitions. The index is at 633 nm, from ε∞ in a finite field, with that spectrum's dispersion.", "check_against_measurements": {"summary": "Against measurements on dense films and bulk glasses of oxides and oxynitrides, this method's mean error, and its root-mean-square error in a change, were: density 1% low and 5% (45 cases); Young's modulus 18% low and 21% (29 cases); index 1% high and 3% (34 cases); dielectric constant κ 3% low and 37% (76 cases); Tauc gap 13% low and 23% (31 cases, and 1 with no value). Over amorphous materials of all sorts, they were 1% high and 2% for 50 bond lengths, and 1% high and 13% for 53 coordination numbers. No formation energy or thermal conductivity was compared.", "properties": {"density": {"bar": "met", "least_change_taken_as_resolved": "12%"}, "Young's modulus": {"bar": "missed, with an error in a change of 21% (23% among films), against a bar of 11% and 64% for predicting no change", "least_change_taken_as_resolved": "26%"}, "refractive index": {"bar": "missed, with an error in a change of 4.1% among films, against a bar of 3.5% and 19% for predicting no change", "least_change_taken_as_resolved": "7%"}, "dielectric constant κ": {"bar": "missed, with an error in a change of 37% (45% among films), against a bar of 15% and 90% for predicting no change", "least_change_taken_as_resolved": "57%"}, "Tauc gap": {"bar": "missed, with an error in a change of 23%, against a bar of 9% and 39% for predicting no change", "least_change_taken_as_resolved": "26%"}, "mean bond length": {"bar": "missed, with an error in a change of 2.7% among films, against a bar of 2% and 22% for predicting no change", "least_change_taken_as_resolved": "4%"}, "mean coordination number": {"bar": "missed, with an error in a change of 13% (15% among films), against a bar of 10% and 69% for predicting no change", "least_change_taken_as_resolved": "17%"}}}, "atoms_in_the_cell": {"Hf": 32, "La": 2, "O": 67}, "density_g_per_cm3": 9.272, "youngs_modulus_gpa": 151.124, "mean_coordination": 6.588, "mean_bond_length_angstrom": 2.145, "formation_energy_ev_per_atom": -3.715, "bulk_modulus_gpa": 140.053, "shear_modulus_gpa": 57.237, "failures": [], "structure_from_the_learned_potential": {"cubic_cell_side_angstrom": 10.84, "positions_angstrom": {"Hf": [[10.633, 9.94, 4.387], [9.27, 4.898, 2.213], [1.688, 4.122, 2.207], [3.836, 9.865, 8.904], [0.517, 5.547, 4.979], [6.64, 2.357, 5.162], [9.961, 2.578, 4.947], [4.269, 0.427, 5.235], [6.254, 1.479, 10.616], [5.836, 4.382, 8.294], [8.746, 9.027, 0.98], [6.917, 9.468, 6.269], [2.919, 0.784, 2.179], [3.668, 3.875, 5.232], [0.874, 3.703, 7.485], [6.291, 7.6, 8.922], [9.211, 6.264, 7.565], [0.475, 7.447, 2.175], [0.884, 6.221, 10.054], [6.792, 6.404, 1.356], [8.367, 7.638, 3.895], [5.299, 3.187, 2.35], [8.798, 1.455, 1.915], [3.553, 6.315, 7.301], [9.098, 1.193, 7.933], [1.089, 8.081, 7.064], [5.587, 9.339, 1.015], [3.868, 6.419, 0.26], [6.4, 5.693, 5.277], [0.718, 10.183, 10.555], [8.903, 3.831, 9.967], [1.443, 0.429, 7.618]], "La": [[2.929, 2.796, 10.041], [3.645, 8.025, 3.934]], "O": [[2.838, 6.612, 9.192], [7.925, 1.94, 9.511], [10.686, 0.265, 8.903], [7.18, 8.061, 10.723], [0.195, 5.434, 1.222], [4.933, 7.448, 1.707], [10.647, 8.399, 0.245], [1.8, 9.26, 8.699], [8.434, 2.089, 6.182], [2.594, 0.536, 4.12], [7.78, 4.853, 8.558], [10.17, 4.337, 6.196], [2.141, 2.265, 7.877], [0.658, 9.873, 6.225], [10.059, 6.375, 3.593], [4.415, 1.874, 1.015], [1.805, 5.962, 3.402], [8.083, 10.42, 7.629], [2.48, 0.427, 9.751], [0.042, 1.557, 6.483], [7.308, 10.703, 1.013], [1.638, 10.368, 1.414], [2.745, 4.775, 0.631], [2.047, 7.295, 0.839], [1.723, 2.314, 1.377], [8.768, 9.339, 5.061], [9.889, 5.483, 9.535], [5.519, 5.901, 9.861], [9.78, 8.946, 2.775], [4.198, 5.867, 5.223], [4.537, 8.344, 10.197], [10.737, 3.92, 3.478], [3.351, 3.448, 3.207], [4.236, 10.036, 2.189], [0.02, 7.317, 8.537], [4.583, 2.311, 5.951], [5.266, 4.996, 1.437], [8.279, 6.015, 5.751], [6.517, 3.965, 6.464], [5.215, 10.69, 10.196], [5.394, 1.506, 3.636], [9.603, 3.02, 1.052], [1.235, 8.602, 3.709], [10.485, 7.192, 5.969], [3.415, 10.815, 7.125], [7.903, 4.851, 0.653], [5.328, 2.849, 9.47], [7.157, 8.486, 2.366], [3.883, 4.344, 7.461], [6.363, 0.478, 5.836], [5.507, 9.086, 7.831], [1.588, 5.813, 6.797], [7.417, 5.791, 3.236], [7.972, 7.742, 7.878], [6.63, 7.728, 4.986], [5.654, 6.343, 7.339], [2.958, 8.0, 6.383], [5.717, 4.033, 4.171], [4.908, 9.44, 5.057], [6.994, 2.392, 1.406], [10.116, 0.903, 3.611], [8.28, 2.734, 3.664], [9.805, 0.021, 0.733], [10.129, 2.974, 8.599], [1.685, 3.707, 5.416], [8.935, 6.945, 1.561], [1.397, 4.453, 9.252]]}}, "structure_relaxed_by_dft": {"cubic_cell_side_angstrom": 10.814, "positions_angstrom": {"Hf": [[10.621, 9.915, 4.361], [9.228, 4.874, 2.226], [1.669, 4.104, 2.183], [3.823, 9.813, 8.875], [0.52, 5.542, 4.953], [6.63, 2.351, 5.159], [9.945, 2.577, 4.948], [4.261, 0.434, 5.236], [6.233, 1.474, 10.596], [5.82, 4.38, 8.273], [8.731, 9.0, 0.98], [6.898, 9.44, 6.243], [2.896, 0.773, 2.176], [3.659, 3.871, 5.214], [0.883, 3.706, 7.464], [6.293, 7.588, 8.898], [9.192, 6.221, 7.538], [0.486, 7.428, 2.171], [0.871, 6.221, 10.045], [6.774, 6.386, 1.333], [8.351, 7.615, 3.889], [5.281, 3.172, 2.345], [8.779, 1.449, 1.914], [3.545, 6.32, 7.273], [9.077, 1.187, 7.921], [1.075, 8.066, 7.033], [5.584, 9.325, 1.007], [3.859, 6.406, 0.256], [6.389, 5.68, 5.245], [0.715, 10.148, 10.538], [8.89, 3.809, 9.946], [1.433, 0.421, 7.607]], "La": [[2.928, 2.786, 10.006], [3.656, 8.002, 3.918]], "O": [[2.843, 6.603, 9.166], [7.904, 1.935, 9.486], [10.658, 0.269, 8.897], [7.172, 8.061, 10.693], [0.19, 5.434, 1.23], [4.933, 7.434, 1.698], [10.623, 8.345, 0.234], [1.78, 9.229, 8.675], [8.418, 2.085, 6.176], [2.571, 0.525, 4.122], [7.772, 4.837, 8.523], [10.142, 4.346, 6.192], [2.132, 2.256, 7.863], [0.634, 9.863, 6.212], [10.029, 6.35, 3.571], [4.408, 1.854, 1.012], [1.813, 5.934, 3.385], [8.055, 10.391, 7.62], [2.468, 0.404, 9.752], [0.049, 1.56, 6.47], [7.294, 10.69, 1.013], [1.603, 10.314, 1.455], [2.714, 4.771, 0.609], [2.059, 7.293, 0.844], [1.717, 2.297, 1.344], [8.738, 9.326, 5.039], [9.859, 5.474, 9.546], [5.549, 5.892, 9.866], [9.774, 8.911, 2.768], [4.192, 5.865, 5.205], [4.533, 8.315, 10.174], [10.725, 3.911, 3.473], [3.326, 3.413, 3.193], [4.22, 10.012, 2.18], [0.012, 7.275, 8.493], [4.571, 2.314, 5.948], [5.234, 4.978, 1.439], [8.27, 6.012, 5.708], [6.508, 3.963, 6.448], [5.209, 10.66, 10.15], [5.387, 1.491, 3.635], [9.597, 3.015, 1.055], [1.246, 8.552, 3.731], [10.454, 7.186, 5.924], [3.405, 10.79, 7.114], [7.884, 4.834, 0.653], [5.314, 2.857, 9.46], [7.139, 8.482, 2.36], [3.868, 4.34, 7.444], [6.338, 0.49, 5.857], [5.49, 9.058, 7.805], [1.595, 5.818, 6.757], [7.385, 5.769, 3.226], [7.949, 7.715, 7.827], [6.596, 7.701, 4.96], [5.638, 6.323, 7.336], [2.958, 8.01, 6.367], [5.684, 4.015, 4.163], [4.916, 9.426, 5.056], [6.983, 2.4, 1.406], [10.084, 0.905, 3.601], [8.268, 2.761, 3.659], [9.788, 0.016, 0.73], [10.112, 2.97, 8.575], [1.673, 3.696, 5.407], [8.886, 6.928, 1.571], [1.391, 4.467, 9.219]]}}, "run_times": ["melt and quench on the learned potential PET-MAD-S 1.6 (with VASP's single points, to correct its pressure), 4 runs (98 to 101 atoms): 7,021 to 7,591 s each on 4 vCPUs (AMD EPYC).", "r²SCAN+rVV10 relaxation in VASP, 6 runs (98 to 101 atoms): 359 to 3,070 s each on 16 vCPUs (AMD EPYC, Intel Xeon).", "r²SCAN response to a field in VASP, 4 runs (98 to 101 atoms): 1,919 to 3,074 s each on 16 vCPUs (AMD EPYC).", "r²SCAN+rVV10 force constants in VASP, 4 runs (98 to 101 atoms): 711 to 1,307 s each on 16 vCPUs (AMD EPYC, Intel Xeon).", "r²SCAN+rVV10 elastic constants in VASP, 6 runs (98 to 101 atoms): 1,041 to 3,872 s each on 16 vCPUs (AMD EPYC).", "HSE06 levels in VASP, 4 runs (98 to 101 atoms): 255 to 615 s each on 16 vCPUs (AMD EPYC, Intel Xeon).", "r²SCAN optical spectrum in VASP, 4 runs (98 to 101 atoms): 659 to 1,080 s each on 16 vCPUs (AMD EPYC).", "melt and quench on the learned potential PET-MAD-S 1.6, 2 runs (100 atoms): 3,652 to 4,502 s each on 4 vCPUs (Intel Xeon)."]}